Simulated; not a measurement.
{"formula": "HfCo3B2", "space_group": "P6/mmm", "property": "orbital make-up of the electronic states", "method": {"name": "r²SCAN, with Löwdin's projections of the states", "program": "our DFT code", "known_error": "In our tests on 61 crystals, our DFT code and VASP agreed within 0.05 eV on a centre and 1 point on a share nine times in ten, but another choice of orbitals often changes a share by 10 to 60% of itself, and typically moves a centre by 0.1 eV, or by 0.3 for an early metal's d and 0.7 for a metal's p."}, "notes": ["Our DFT code projects the states on free atoms' orbitals, made orthogonal by Löwdin's method, and our own script averages over energy, so counts and shares are approximate.", "A shell's centre is the mean energy of the middle 80% of its filled states, over all its element's atoms, and its marks are the means around their 10% and 90% points. Its count includes its share of the bonds, so a formally empty shell has one too.", "Energies are from the Fermi level, and states are counted down to −12 eV, or −17 for Hf 5d and B 2p. A shell may have gaps between its marks, so its centre is a mean and needn't be a level. Weight in a distant band can pull a mark far out, and the centre too.", "Densities of states are of both spins, and are converged to about 5%, except beside narrow peaks and in dips. Those at the Fermi level are averaged over about 0.1 eV, so beside a steep edge they take in its tail.", "The rest of the states lies in shells that aren't named, such as most elements' outer s, or in no orbital, as between the atoms. Most metals' empty p shells aren't projected on, so their neighbours' counts and shares take in part of that weight.", "These states are calculated without spin–orbit coupling, which would split Hf 5d.", "The remaining notes are on the crystal's structure and ground state.", "A real form can lie above another if it is made at high pressure or temperature. DFT can also misrank two forms, as r²SCAN puts rutile above anatase, and hcp Co above bcc.", "r²SCAN puts the magnetic metals Cr, Fe and Co too low in energy beside many of their compounds, so one that has been made can seem unstable, most of all where that element is among its competing phases."], "caution": "The crystal's structure or ground state is in some doubt; see the notes after the results.", "structure": {"cell": {"a": 4.791, "c": 3.025}, "sites": [["Hf", "1a", 0, 0, 0], ["Co", "3g", 0.5, 0, 0.5], ["B", "2c", "1/3", "2/3", 0]], "relaxed_in": "r²SCAN", "starting_structure": "a measured one from the Crystallography Open Database"}, "values": {"filled_shells": {"Hf 5d": {"electrons_per_atom": 3.0, "centre_eV": -3.28, "lower_mark_eV": -7.4, "upper_mark_eV": -1.2}, "Co 3d": {"electrons_per_atom": 7.8, "centre_eV": -2.37, "lower_mark_eV": -4.9, "upper_mark_eV": -0.7}, "B 2p": {"electrons_per_atom": 2.6, "centre_eV": -4.46, "lower_mark_eV": -7.4, "upper_mark_eV": -1.8}}, "states_at_the_fermi_level_per_eV_per_atom": 0.33, "mean_states_per_eV_per_atom_in_ranges_from_the_fermi_level": {"−1.5 to 0 eV": 1.0, "−0.3 to 0 eV": 0.39, "0 to 0.3 eV": 0.41, "0 to 1.5 eV": 0.62}, "shares_at_the_fermi_level_percent": {"Co 3d": 70, "B 2p": 13, "Hf 5d": 8, "the rest": 9}, "states_at_the_fermi_level_per_eV_per_atom_of_its_element": {"Hf 5d": 0.16, "Co 3d": 0.46, "B 2p": 0.13}}, "ground_state": {"method": "r²SCAN", "program": "our DFT code", "energy_above_hull_meV_per_atom": 47, "magnetic_order": "none"}, "notes_on_the_results": {"notes": ["Within 1.5 eV of the Fermi level the density of states, per eV and atom and averaged over about 0.1 eV, is highest (1.52) at −0.80 eV. It stays above half of that from −2.98 to −0.58 eV. Within 1.5 eV of the Fermi level it is lowest (0.33) at +0.05 eV.", "The remaining notes are on the crystal's structure and ground state.", "Another structure of this formula, one from the Materials Project in space group R-3m, lies 15 meV per atom below the crystal."]}, "run_times": {"this_property": ["Our DFT code, r²SCAN single point with density of states (6 atoms, 972 k-points, 5,632-point k-mesh for the density of states): 20 s on 4 vCPUs (AMD EPYC)."]}}